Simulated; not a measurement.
{"material": "amorphous C₇₁Si₂₉ at 2.052 g/cm³", "nominal_atomic_percent": {"C": 71.0, "Si": 29.0}, "how_its_cells_were_made": "Learned potentials (NEPs) cooled 6 melts of about 100 atoms (starting temperature 3300 to 4000 K) at 33 to 140 K/ps, at the stated density. Of several coolings of each, the amorphous one of lowest energy was annealed by the learned potential PET-MAD. The amorphous ones were 5 from NEP89. VASP, in r²SCAN+rVV10 without spin, then relaxed each glass's atoms at 0 K. Springs hindered gas molecules from forming while it was hot. The density is an input. So fast a quench leaves far more dangling bonds than a real film has, and the composition may really crystallise or unmix.", "remarks": ["Some of these results are doubtful; see the notes after them."], "cell": "Number 2 of 5. One cell's values scatter about the glass's.", "atoms_in_the_cell": {"C": 71, "Si": 29}, "structure": {"method": "A learned potential's quench, last relaxed in r²SCAN+rVV10 by our DFT code.", "cubic_cell_side_angstrom": 11.05, "positions_angstrom": {"C": [[5.49, 0.75, 3.1], [9.75, 3.73, 3.88], [8.44, 4.68, 0.51], [10.55, 0.87, 5.36], [10.95, 4.05, 4.81], [10.96, 2.34, 10.85], [4.71, 3.19, 7.35], [6.63, 0.53, 4.11], [9.2, 1.2, 5.84], [10.98, 10.55, 5.2], [3.02, 0.94, 4.16], [4.55, 1.8, 0.51], [9.39, 0.26, 0.92], [6.94, 5.06, 9.63], [2.52, 9.47, 1.55], [5.77, 2.22, 2.47], [8.59, 3.04, 4.2], [7.0, 10.8, 0.22], [4.89, 7.03, 3.48], [3.98, 3.96, 1.86], [3.95, 6.22, 2.84], [4.63, 2.71, 1.56], [8.66, 0.24, 6.91], [8.43, 8.93, 0.98], [9.65, 4.45, 2.58], [9.54, 8.12, 1.45], [5.67, 9.25, 9.21], [7.38, 8.25, 0.37], [10.81, 8.62, 1.56], [5.73, 4.81, 3.61], [3.74, 1.58, 10.36], [6.0, 6.12, 3.96], [1.06, 8.34, 3.96], [3.94, 4.32, 7.0], [1.72, 10.65, 1.02], [7.35, 0.62, 7.67], [6.88, 6.44, 9.93], [9.85, 5.87, 2.6], [1.87, 3.23, 6.18], [7.54, 6.91, 11.03], [7.32, 10.42, 4.27], [1.77, 0.83, 4.75], [8.03, 2.78, 10.11], [10.79, 10.88, 8.39], [9.1, 3.82, 1.42], [7.77, 4.15, 10.4], [4.36, 1.74, 7.27], [0.59, 1.66, 5.01], [3.0, 6.67, 1.78], [5.95, 3.44, 8.07], [4.46, 4.86, 2.83], [8.35, 10.38, 0.8], [3.2, 5.91, 9.38], [0.75, 3.06, 5.32], [10.19, 9.39, 5.12], [1.08, 2.39, 10.43], [10.77, 8.28, 4.5], [8.31, 2.04, 5.21], [9.3, 6.68, 1.6], [4.52, 9.91, 8.36], [0.15, 5.42, 5.09], [1.91, 9.42, 4.27], [2.65, 4.38, 6.34], [8.42, 6.08, 0.7], [6.03, 4.68, 8.62], [9.72, 11.02, 7.82], [2.92, 4.74, 10.11], [4.93, 8.47, 3.43], [1.31, 10.51, 4.89], [6.8, 1.75, 5.04], [4.06, 0.46, 3.58]], "Si": [[5.95, 0.84, 1.25], [3.56, 8.21, 0.61], [2.12, 0.63, 10.64], [7.19, 2.23, 8.62], [4.97, 9.54, 6.45], [10.0, 6.6, 4.31], [6.68, 8.86, 3.64], [7.54, 6.93, 4.66], [3.28, 7.64, 6.5], [2.91, 5.06, 0.84], [4.52, 5.83, 7.98], [5.79, 0.8, 6.41], [3.46, 9.66, 3.21], [8.43, 9.8, 5.71], [1.79, 5.92, 5.77], [2.79, 9.04, 8.27], [5.8, 9.15, 0.04], [4.63, 0.74, 8.91], [6.7, 10.84, 9.31], [6.11, 7.52, 8.63], [2.29, 7.5, 9.88], [2.46, 1.86, 7.34], [2.66, 2.98, 9.53], [6.68, 3.19, 3.75], [6.97, 8.18, 6.55], [9.23, 2.14, 0.42], [11.01, 10.4, 1.21], [1.53, 10.98, 8.45], [1.43, 7.94, 2.15]]}}, "density": {"method": "It's an input.", "g_per_cm3": 2.05}, "pressure": {"method": "The static pressure at that density, in r²SCAN+rVV10 by our DFT code.", "known_error": "It was within 1.5 GPa of VASP's in 19 films. It depends on the quench, and isn't a prediction of a deposited film's stress.", "gpa": -2.6}, "thermal_conductivity": {"method": "Calculated by the harmonic theory of Allen and Feldman, in r²SCAN+rVV10 without spin, by our plane-wave PAW DFT code. That relaxed the cell's atoms again at its volume, to 0.003 eV/Å, and found its force constants by perturbation theory, at 500 eV and the k-point (¼, ¼, ¼). They were interpolated to 4×4×4 wavevectors. The long-ranged forces of the Born charges are left out in this cell, where the filled and empty levels at that k-point, which may be a defect's, lie within 0.5 eV, and the levels there are smeared by 0.05 eV. A mode's diffusivity sums its couplings to the others by the heat flux, and we gave that sum's delta function a Gaussian's standard deviation of 1.9 meV, which is four spacings of the lower half of the modes. The modes have Bose–Einstein statistics, and the structure is frozen at every temperature. Anharmonicity, the long free paths of sound waves, any electrons' heat and a film's interfaces are left out.", "known_error": "It failed its check, and can read far too low. For 17 films of silicon nitride, silicon and carbon at room temperature, it gave a median 0.7 of the measured value, and 0.4 to 1.0 for eight in ten. It told them apart no better than one constant does. Hydrogenated silicon came out at a third of the measured value, and a bulk diamond-like carbon at under a tenth. Three carbon films read 0.8 to 1.5 at room temperature, and 0.4 to 0.9 at 100 K.", "cautions": ["Some of these results are doubtful; see the notes after them."], "at_300_k_w_per_m_k": 0.941, "along_x_y_and_z_at_300_k_w_per_m_k": [0.989, 1.2, 0.631], "by_temperature_w_per_m_k": {"100 K": 0.388, "150 K": 0.597, "200 K": 0.752, "250 K": 0.862, "300 K": 0.941, "400 K": 1.04, "500 K": 1.1, "600 K": 1.14}, "notes_on_the_results": {"cautions": ["In this cell, halving or doubling the Gaussian changes the value at 100 K by 13%."]}}, "notes_on_the_results": {"remarks": ["1 of the 6 melts ended with crystallites or stacked layers, and is left out.", "The cells that count have small voids, as 2% of their volume lies over 2.5 Å from any atom."]}, "run_times": ["r²SCAN+rVV10 relaxation, perturbation theory and Allen–Feldman sums in our DFT code (100 atoms): 538 s on 16 vCPUs (AMD EPYC)."]}